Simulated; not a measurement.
{"formula": "Sc3Pd2Ga9", "space_group": "Immm", "property": "electric field gradients and quadrupole couplings", "method": {"name": "r²SCAN", "program": "our DFT code", "known_error": "In our tests on 74 crystals, 83 quadrupole couplings of various elements lay typically 10% from the measured ones, and within 25% four times in five, though small ones can be far off."}, "notes": ["The gradients are for atoms at rest. Vzz is the tensor's principal value of largest size. A coupling is the size of eQVzz/h, for the isotope's tabulated quadrupole moment Q (Stone, IAEA, INDC(NDS)-0833, 2021). A site's number counts its element's sites in the structure's order.", "The gradient at Pd is what is left of large parts that cancel. In our repeats of gradients over 0.3 × 10²¹ V/m² that passed our other checks, our DFT code's and VASP's sizes differed by over a quarter at 3 of 36 sites of Pd and 12 of 55 of Pt."], "caution": "Some of these results are doubtful; see the notes after them.", "structure": {"cell": {"a": 4.135, "b": 9.34, "c": 12.095}, "sites": [["Sc", "2a", 0, 0, 0], ["Sc", "4i", 0, 0, 0.2962], ["Pd", "4h", 0, 0.1784, 0.5], ["Ga", "2d", 0.5, 0, 0.5], ["Ga", "8l", 0, 0.285, 0.1404], ["Ga", "8l", 0, 0.3696, 0.3475]], "relaxed_in": "r²SCAN", "starting_structure": "a calculated one from the Alexandria database"}, "values": {"sites": {"Sc1": {"Vzz_1e21_V_per_m2": 2.1, "asymmetry": 0.98, "isotope": "45Sc", "quadrupole_coupling_size_MHz": 11.1, "highest_NQR_line_MHz": 2.14}, "Sc2": {"Vzz_1e21_V_per_m2": -1.53, "asymmetry": 0.88, "isotope": "45Sc", "quadrupole_coupling_size_MHz": 8.16, "highest_NQR_line_MHz": 1.6}, "Pd": {"Vzz_1e21_V_per_m2": 2.25, "asymmetry": 0.41, "isotope": "105Pd", "quadrupole_coupling_size_MHz": 35.9, "highest_NQR_line_MHz": 10.5}, "Ga1": {"Vzz_1e21_V_per_m2": -3.2, "asymmetry": 0.24, "Vzz_axis": "along a", "isotope": "69Ga", "quadrupole_coupling_size_MHz": 13.2, "highest_NQR_line_MHz": 6.68}, "Ga2": {"Vzz_1e21_V_per_m2": 4.14, "asymmetry": 0.32, "Vzz_axis": "at 79° to its shortest bond (to Ga)", "isotope": "69Ga", "quadrupole_coupling_size_MHz": 17.1, "highest_NQR_line_MHz": 8.7}, "Ga3": {"Vzz_1e21_V_per_m2": 2.76, "asymmetry": 0.06, "Vzz_axis": "at 43° to its shortest bond (to Ga)", "isotope": "69Ga", "quadrupole_coupling_size_MHz": 11.4, "highest_NQR_line_MHz": 5.72}}}, "ground_state": {"method": "r²SCAN", "program": "our DFT code", "energy_above_hull_meV_per_atom": 7, "magnetic_order": "none"}, "notes_on_the_results": {"notes": ["By Löwdin's projections, Ga1's p orbital along the axis of Vzz holds 0.91 electrons, and the two across it 0.75 each on average; Ga2's p orbital along the axis of Vzz holds 0.69 electrons, and the two across it 0.81 each on average; Ga3's p orbital along the axis of Vzz holds 0.76 electrons, and the two across it 0.83 each on average. These counts move charge from anions to cations, so they compare only between sites with like neighbours, and to about 0.03 electron. In our tests an imbalance of under 0.2 electron followed the gradient poorly.", "At Sc1, Sc2 and Pd, a coarser mesh of k-points may change the gradient by up to a quarter, or by 0.04 × 10²¹ V/m² where it is small.", "Where the asymmetry is near 1, Vzz's sign and axis say little."]}, "run_times": {"this_property": ["Our DFT code, r²SCAN single point with electric field gradients, 2 runs (14 atoms): 10 s (384 k-points) and 21 s (864 k-points) on 16 vCPUs (AMD EPYC).", "Our DFT code, r²SCAN single point (14 atoms, 384 k-points): 17 s on 16 vCPUs (AMD EPYC).", "Together these used 13 vCPU-minutes."]}}